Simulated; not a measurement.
{"formula": "Cu2ZnSiTe4", "space_group": "I-42m", "property": "vacancy", "of": {"defect": "Cu vacancy", "charge": 0}, "method": {"name": "r²SCAN+rVV10 supercell, relaxed in a fixed cell", "program": "dft", "known_error": "In 25 pure metals the vacancy's energy was 0.3 eV from the measured one on average and up to 1.1 eV off, and five vacancies other than O's in compounds with a gap were 0.2 to 1.1 eV too low; no alloy or metallic compound was checked, and of magnetic compounds only two oxides, whose O vacancies were 0.3 and 0.9 eV too high."}, "notes": ["It is in a supercell of 64 atoms that repeats every 11.9 Å.", "In the compound the chemical potential of Cu is at most its element's, and wherever it is lower, the vacancy costs less by as much.", "This functional tends to spread holes that may really be localised, with a distortion and a deep level, and no starting structure was made to localise one.", "Only the neutral defect was calculated, though in a crystal with a gap a charged one may cost less.", "The values leave out spin–orbit coupling.", "The remaining notes are on the crystal's structure and ground state.", "r²SCAN+rVV10 puts Cu's and Ag's filled d levels too high, so such a compound's gap is typically 0.6 to 1.1 eV too narrow, and can close.", "With spin–orbit coupling a gap in r²SCAN+rVV10 is usually too narrow, so it needn't be nearer the real one than the gap without."], "structure": {"cell": {"a": 5.947, "c": 11.842}, "sites": [["Cu", "4d", 0, 0.5, 0.25], ["Zn", "2a", 0, 0, 0], ["Si", "2b", 0, 0, 0.5], ["Te", "8i", 0.2422, 0.2422, 0.3703]], "relaxed_in": "r²SCAN+rVV10", "starting_structure": "a calculated one from the Materials Project"}, "values": {"formation_energy_with_its_atom_put_in_its_element_eV": 0.03, "the_same_with_no_atom_moved_eV": 0.3, "element_as": "fcc Cu (space group Fm-3m)", "change_of_net_moment_muB": null}, "ground_state": {"method": "r²SCAN+rVV10", "program": "dft", "energy_above_hull_meV_per_atom": 11, "magnetic_order": "none"}, "notes_on_the_results": {"notes": ["Relaxing moves the nearest atoms: 4 Te by 0.15 Å inwards on average.", "It has no moment in this cell, where both spins share an odd number of electrons equally, though a lone vacancy would have at least one unpaired. The crystal's gap in r²SCAN+rVV10 is 0.50 eV, and the vacancy leaves 1.0 holes in the valence band or near it. Electrons or holes crowd the band of so small a cell, and an estimate of that, 0.09 eV, has been taken off the energy.", "A learned potential (PET-OMat) gave DFT its first guess, and found no other low minimum by pushing the atoms around this vacancy."]}, "run_times": {"this_property": ["The learned potential PET-OMat, relaxations of a supercell with a vacancy (63 atoms, 1 defect position): 28 s on 16 vCPUs (Intel Xeon).", "r²SCAN+rVV10 relaxation in a fixed cell (63 atoms, 9 k-points, 5 steps): 5 s on one H100 GPU.", "r²SCAN+rVV10 relaxation in a fixed cell (64 atoms, 9 k-points, 4 steps): 2.2 min on 4 vCPUs (Intel Xeon 6975P-C).", "r²SCAN+rVV10 single point, 4 runs: from 19 s (8 atoms, 72 k-points) to 3.0 min (63 atoms, 9 k-points, spin-polarised) on 4 vCPUs, summing to 6.5 min.", "r²SCAN+rVV10 single point (63 atoms, 32 k-points): 5 s on one H100 GPU.", "Together these used 42 vCPU-minutes and 10 s of an H100.", "Its runs, timed or not, include those on the perfect crystal, but not any shared ones behind its element's energy."]}}